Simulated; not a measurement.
{"formula": "ScAu", "space_group": "Pnma", "property": "Bader charges", "method": {"name": "r²SCAN, with Bader's analysis of the density", "program": "our DFT code", "known_error": "In our tests on over 100 crystals, our DFT code's and VASP's mean charges of an element differed by 0.01 e in the median, and by about 0.3 e at most, in perchlorates, where our DFT code's match a calculation with all the electrons."}, "notes": ["A Bader charge is not an oxidation state: in a salt it's usually smaller, and in an alloy it also counts how the atoms share the space.", "Our own script averages the atoms' charges, and gives any maximum of the density on a bond between two like atoms of a non-metal or metalloid to those atoms.", "Electrons between the atoms, as in an electride, count as an atom's unless the density has a maximum there.", "The values leave out spin–orbit coupling."], "caution": "The crystal's structure or ground state is in some doubt; see the notes after the results.", "values": {"mean_charges_e": {"Sc": 1.66, "Au": -1.66}, "mean_basin_volumes_Å3": {"Sc": 11.4, "Au": 28.7}}, "structure": {"cell": {"a": 6.553, "b": 4.562, "c": 5.364}, "sites": [["Sc", "4c", 0.1867, 0.25, 0.1574], ["Au", "4c", 0.0387, 0.25, 0.6635]], "relaxed_in": "r²SCAN", "starting_structure": "a calculated one from the Alexandria database"}, "ground_state": {"method": "r²SCAN", "program": "our DFT code", "energy_above_hull_meV_per_atom": 8, "magnetic_order": "none"}, "notes_on_the_results": {"notes": ["The remaining notes are on the crystal's structure and ground state.", "The crystal lies 8 meV per atom above another structure of this formula, one built by analogy with a form of YAu, in space group Cmcm.", "Spin–orbit coupling takes the ground state's density of states at the Fermi level from 0.89 to 0.70 per eV per atom. So large a change may come from a sharp peak, and is then unreliable."]}, "run_times": {"this_property": ["Our DFT code, r²SCAN single point with Bader charges (8 atoms, 560 k-points): 31 s on 4 vCPUs (Intel Xeon)."]}}